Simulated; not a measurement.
{"material": "amorphous SiO₂/largely crystalline HfO₂ with an oxide layer of 50% Tl and 50% Y", "family": "dipole layers between amorphous silica and largely crystalline hafnia", "design": {"dopant": "Y", "codopant": "Tl", "share": 50}, "added_cations_1e14_per_cm2": {"Tl": 3.63, "Y": 3.63}, "method": "Learned potentials made this structure. NEP89 quenched the two films, and PET-MAD relaxed them, and then, with every mass set to 25 u, melted the middle of the stack at 5000 K, held it at 3200 K for 4.5 ps, cooled it to 1400 K in 9 ps and then to 100 K, and relaxed it. r²SCAN at 500 eV (PAW, Γ point, dipole correction) then relaxed it for up to 12 steps, towards 0.12 eV/Å. Atoms tagged 0 stayed where the potentials put them, and those tagged 2 moved as one body. The undoped stacks' and crystalline oxides' values were calculated beforehand in the DFT code, with the same PAW files. A threshold shift is the vacuum step of a blank, which is the same stack with a layer of HfO₂, less this stack's.", "check_against_measurements": "This method missed its check: for six elements, differences between mean shifts were 0.32 V off, where 0.25 was allowed and predicting no change gives 0.44. That supports a large change's direction, and not its size. The other quantities are unchecked. No measured shift was compared for Tl. Measured with Y alone, in other stacks: −0.14 V for 0.1 nm of its oxide, and −0.22 V for 0.7 nm (Zheng et al., IEEE Transactions on Electron Devices, 2022).", "limits": "There is no silicon channel, gate metal or fixed charge, and the layer was put at the interface by hand. The potentials have no explicit long-range electrostatics. PET-MAD's energies favour large dipoles more than r²SCAN's do, so it probably exaggerates differences between layers. The slab's free faces can set its gap. The melt's height is fixed by an assumed volume for each oxide, which the added thickness mostly repeats.", "note": "This is one small glass. Its step scatters from glass to glass by 0.6 to 1.2 V, depending on the layer, so only the mean of many is a prediction. A state's shares are as the DFT code divides it among the atoms, and another division would give other shares.", "zero_of_the_shifts": "The blank only adds HfO₂ to HfO₂, which should shift nothing, yet its vacuum step lies 0.26 ± 0.05 V from that of the stack with no layer, for an unknown cause. So the zero of these shifts is unsure by about that much, and those from the blank were mostly more negative than the measured ones.", "threshold_shift_of_all_cells_V": {"mean": -0.823, "standard_error": 0.08, "cells": 124, "mean_from_the_stack_with_no_layer": -0.56}, "r2SCAN": {"vacuum_step_hafnia_less_silica_eV": -0.95, "slab_gap_eV": 3.367, "highest_filled_state_shares": {"O": 0.95, "Si": 0.0, "Hf": 0.04, "Tl": 0.01, "Y": 0.0}, "lowest_empty_state_shares": {"O": 0.33, "Si": 0.0, "Hf": 0.03, "Tl": 0.59, "Y": 0.04}, "threshold_shift_V": -0.643, "largest_force_left_eV_per_angstrom": 0.113, "dopants": {"Tl": {"effective_coordination_number": 2.94, "oxygen_bond_angstrom": 2.638, "share_of_its_oxygens_on_Si": 0.3, "share_of_its_oxygens_on_Hf": 0.7}, "Y": {"effective_coordination_number": 5.1, "oxygen_bond_angstrom": 2.24, "share_of_its_oxygens_on_Si": 0.28, "share_of_its_oxygens_on_Hf": 0.72}}, "Si_O_Si_bridges": 47, "oxygens_on_one_Si": 3, "O_O_bonds": 0}, "structure_from_the_learned_potentials": {"cell_angstrom": [10.5, 10.5, 29.0], "elements": "O O O Si O Si O Si O O O Si Si O Si O Si O O Si O O O Si Si O O O Si Si O Si O Si O Si O Si O Si O O Si O Si O O O O Si O O O O O O O O O O Si O Si O Si O O O O O Si O O O O O Hf O Hf Hf Hf Hf O O O O Hf O O Hf O O Hf O O Hf O O Hf O O O Hf O O O O Hf O Hf Hf O O O Hf O Hf O Hf O Hf O O Hf O O O O O O O O O O Hf Hf O Hf O Hf O O Hf O O O O O Tl O O Tl O Tl Y Y Tl Y O Y", "tags": "0001011001011100000101101101110001101010100110110100101011000011010100011111211122112121222222122211211121212212221112121112222121121121221221121111111111111111", "positions_angstrom": [[5.747, 2.725, 7.551], [1.735, 3.892, 5.582], [0.318, 4.396, 7.729], [6.27, 3.096, 9.03], [6.294, 5.914, 7.411], [4.836, 3.929, 11.333], [1.892, 4.117, 9.818], [0.259, 4.372, 6.101], [9.318, 0.576, 5.32], [7.156, 6.293, 13.53], [5.131, 6.697, 5.315], [9.818, 9.998, 10.751], [0.691, 4.996, 9.15], [0.802, 4.764, 12.158], [8.843, 1.992, 5.981], [10.344, 5.91, 5.698], [7.461, 5.685, 8.513], [9.013, 8.357, 5.96], [1.593, 8.544, 7.684], [6.714, 9.119, 10.913], [6.5, 4.325, 5.36], [5.732, 8.983, 9.612], [5.89, 3.033, 15.323], [5.953, 2.95, 5.962], [1.499, 8.127, 9.247], [6.542, 7.785, 11.808], [3.918, 0.04, 8.547], [9.875, 4.647, 10.022], [9.802, 4.334, 11.595], [4.271, 8.958, 8.896], [9.634, 3.344, 5.491], [9.035, 6.769, 6.162], [1.346, 0.962, 8.353], [1.95, 3.851, 11.413], [4.953, 2.404, 11.897], [6.416, 5.857, 5.782], [0.409, 8.946, 10.144], [2.049, 9.017, 6.202], [6.729, 1.927, 10.082], [10.226, 0.905, 8.384], [7.296, 6.274, 10.049], [4.352, 7.884, 7.654], [3.193, 3.701, 6.31], [1.106, 6.555, 9.257], [7.114, 6.171, 11.792], [0.735, 9.336, 5.344], [3.018, 8.408, 9.828], [5.933, 4.939, 11.952], [9.304, 1.963, 7.55], [6.356, 1.554, 11.654], [8.743, 6.346, 7.735], [9.842, 10.011, 7.657], [9.692, 2.794, 12.115], [4.4, 3.028, 5.397], [8.334, 9.328, 10.734], [3.531, 5.275, 6.791], [5.006, 3.879, 9.732], [1.683, 2.28, 11.76], [7.236, 1.981, 5.646], [2.794, 10.474, 6.309], [9.833, 9.723, 6.057], [7.792, 6.409, 5.207], [0.341, 1.678, 12.542], [10.365, 0.146, 12.145], [3.943, 6.858, 6.417], [9.72, 0.868, 9.884], [7.516, 4.09, 8.83], [8.503, 5.112, 12.1], [2.828, 7.73, 5.604], [3.059, 2.506, 7.432], [2.815, 0.906, 7.662], [6.165, 10.432, 11.733], [2.324, 2.866, 20.039], [4.144, 8.811, 17.884], [0.644, 4.747, 16.708], [3.392, 4.406, 11.906], [0.406, 5.611, 23.363], [5.414, 8.008, 15.525], [0.68, 1.576, 19.678], [9.246, 9.336, 18.056], [2.157, 8.276, 22.258], [7.405, 5.612, 23.363], [2.592, 0.36, 19.39], [9.085, 5.844, 18.662], [7.406, 6.864, 21.779], [5.596, 8.272, 20.02], [9.155, 8.275, 22.261], [5.172, 0.17, 19.92], [7.404, 4.14, 21.975], [5.652, 3.024, 22.265], [0.404, 9.391, 21.975], [9.154, 4.464, 23.79], [7.407, 0.36, 23.369], [7.403, 1.614, 21.787], [5.03, 0.983, 17.563], [0.405, 0.359, 23.369], [5.66, 9.713, 23.79], [2.155, 4.462, 23.792], [1.971, 4.212, 18.241], [0.996, 5.101, 19.629], [7.408, 9.393, 21.972], [3.902, 3.427, 17.96], [7.531, 2.174, 19.518], [8.95, 3.249, 15.523], [5.65, 1.656, 23.741], [4.378, 5.215, 15.763], [2.154, 6.904, 23.73], [0.284, 6.905, 19.665], [5.655, 6.907, 23.733], [3.904, 5.612, 23.361], [5.646, 4.176, 17.013], [3.902, 4.139, 21.973], [9.153, 9.711, 23.793], [9.157, 1.654, 23.741], [4.2, 6.955, 16.728], [9.117, 8.084, 20.063], [0.999, 6.771, 16.418], [2.153, 1.652, 23.743], [9.017, 4.801, 16.929], [5.653, 4.466, 23.787], [4.089, 1.846, 19.387], [0.855, 2.414, 17.83], [9.537, 6.558, 15.821], [2.153, 3.022, 22.268], [0.405, 6.864, 21.778], [3.906, 6.864, 21.777], [2.158, 9.71, 23.788], [5.719, 2.876, 20.113], [9.158, 6.905, 23.735], [9.429, 10.205, 16.317], [2.007, 8.089, 20.153], [0.405, 1.612, 21.786], [7.729, 0.406, 18.614], [2.5, 6.168, 17.727], [9.153, 3.024, 22.266], [3.633, 9.141, 19.789], [3.902, 1.613, 21.785], [5.658, 8.276, 22.258], [0.332, 7.981, 17.858], [3.907, 0.359, 23.368], [3.91, 9.392, 21.974], [7.471, 3.496, 18.001], [5.999, 9.878, 18.288], [0.405, 4.139, 21.976], [2.519, 7.62, 15.516], [10.36, 10.462, 19.151], [7.406, 8.382, 17.714], [7.248, 5.301, 16.054], [6.613, 0.751, 15.037], [5.554, 6.0, 18.031], [0.678, 1.632, 14.096], [3.457, 3.16, 14.638], [7.256, 2.047, 12.88], [2.904, 10.353, 16.378], [10.289, 1.654, 15.989], [7.421, 4.004, 14.047], [4.14, 7.351, 13.35], [7.452, 7.353, 15.349], [9.349, 2.65, 20.095], [7.187, 6.804, 19.428]]}, "structure_after_r2SCAN": {"cell_angstrom": [10.5, 10.5, 29.0], "elements": "O O O Si O Si O Si O O O Si Si O Si O Si O O Si O O O Si Si O O O Si Si O Si O Si O Si O Si O Si O O Si O Si O O O O Si O O O O O O O O O O Si O Si O Si O O O O O Si O O O O O Hf O Hf Hf Hf Hf O O O O Hf O O Hf O O Hf O O Hf O O Hf O O O Hf O O O O Hf O Hf Hf O O O Hf O Hf O Hf O Hf O O Hf O O O O O O O O O O Hf Hf O Hf O Hf O O Hf O O O O O Tl O O Tl O Tl Y Y Tl Y O Y", "tags": "0001011001011100000101101101110001101010100110110100101011000011010100011111211122112121222222122211211121212212221112121112222121121121221221121111111111111111", "positions_angstrom": [[5.747, 2.725, 7.551], [1.735, 3.892, 5.582], [0.318, 4.396, 7.729], [6.246, 3.119, 9.032], [6.294, 5.914, 7.411], [4.728, 3.908, 11.288], [1.766, 4.04, 9.839], [0.259, 4.372, 6.101], [9.318, 0.576, 5.32], [6.984, 6.306, 13.492], [5.131, 6.697, 5.315], [9.792, 9.958, 10.733], [0.647, 5.004, 9.158], [0.673, 4.708, 12.165], [8.843, 1.992, 5.981], [10.344, 5.91, 5.698], [7.461, 5.685, 8.513], [9.013, 8.357, 5.96], [1.593, 8.544, 7.684], [6.685, 9.124, 10.891], [6.5, 4.325, 5.36], [5.743, 9.007, 9.564], [5.526, 3.1, 15.257], [5.953, 2.95, 5.962], [1.509, 8.115, 9.245], [6.451, 7.791, 11.759], [3.918, 0.04, 8.547], [9.796, 4.777, 10.009], [9.67, 4.335, 11.553], [4.272, 8.962, 8.888], [9.634, 3.344, 5.491], [9.035, 6.769, 6.162], [1.346, 0.962, 8.353], [1.832, 3.797, 11.436], [4.859, 2.376, 11.827], [6.416, 5.857, 5.782], [0.396, 8.911, 10.135], [2.049, 9.017, 6.202], [6.698, 1.95, 10.076], [10.226, 0.905, 8.384], [7.229, 6.276, 10.03], [4.352, 7.884, 7.654], [3.193, 3.701, 6.31], [1.155, 6.536, 9.244], [6.996, 6.171, 11.771], [0.735, 9.336, 5.344], [3.021, 8.416, 9.826], [5.813, 4.932, 11.906], [9.304, 1.963, 7.55], [6.295, 1.57, 11.638], [8.743, 6.346, 7.735], [9.842, 10.011, 7.657], [9.567, 2.754, 11.917], [4.4, 3.028, 5.397], [8.31, 9.297, 10.723], [3.531, 5.275, 6.791], [4.951, 3.886, 9.69], [1.587, 2.233, 11.812], [7.236, 1.981, 5.646], [2.794, 10.474, 6.309], [9.833, 9.723, 6.057], [7.792, 6.409, 5.207], [0.177, 1.675, 12.506], [10.306, 0.107, 12.133], [3.943, 6.858, 6.417], [9.706, 0.831, 9.872], [7.516, 4.09, 8.83], [8.38, 5.107, 12.09], [2.828, 7.73, 5.604], [3.059, 2.506, 7.432], [2.815, 0.906, 7.662], [6.147, 10.444, 11.701], [1.878, 2.939, 19.957], [3.706, 8.868, 17.79], [0.23, 4.83, 16.657], [3.284, 4.369, 11.877], [-0.057, 5.68, 23.281], [5.016, 8.031, 15.399], [0.225, 1.657, 19.608], [8.814, 9.4, 17.997], [1.694, 8.345, 22.176], [6.942, 5.681, 23.281], [2.14, 0.427, 19.283], [8.64, 5.893, 18.628], [6.943, 6.933, 21.698], [5.15, 8.346, 19.936], [8.692, 8.344, 22.179], [4.718, 0.238, 19.834], [6.94, 4.209, 21.894], [5.189, 3.093, 22.183], [-0.059, 9.46, 21.894], [8.69, 4.533, 23.708], [6.943, 0.429, 23.287], [6.94, 1.682, 21.706], [4.595, 1.044, 17.484], [-0.058, 0.428, 23.288], [5.197, 9.782, 23.709], [1.692, 4.531, 23.711], [1.549, 4.289, 18.182], [0.568, 5.187, 19.555], [6.945, 9.462, 21.89], [3.475, 3.492, 17.866], [7.065, 2.215, 19.462], [8.575, 3.301, 15.52], [5.187, 1.725, 23.66], [4.001, 5.279, 15.666], [1.69, 6.973, 23.649], [-0.159, 6.98, 19.602], [5.192, 6.976, 23.651], [3.441, 5.681, 23.279], [5.245, 4.246, 16.954], [3.438, 4.208, 21.891], [8.69, 9.78, 23.712], [8.694, 1.723, 23.66], [3.791, 7.013, 16.635], [8.659, 8.158, 19.977], [0.598, 6.84, 16.349], [1.689, 1.721, 23.662], [8.613, 4.866, 16.902], [5.189, 4.535, 23.705], [3.641, 1.914, 19.294], [0.386, 2.513, 17.772], [9.13, 6.614, 15.795], [1.69, 3.09, 22.186], [-0.058, 6.932, 21.696], [3.442, 6.933, 21.696], [1.694, 9.779, 23.707], [5.257, 2.941, 20.034], [8.694, 6.974, 23.653], [9.032, 10.236, 16.245], [1.554, 8.163, 20.07], [-0.058, 1.681, 21.704], [7.287, 0.462, 18.54], [2.106, 6.231, 17.634], [8.69, 3.093, 22.185], [3.179, 9.209, 19.7], [3.439, 1.682, 21.704], [5.195, 8.345, 22.177], [-0.093, 8.044, 17.79], [3.444, 0.428, 23.287], [3.446, 9.461, 21.893], [7.029, 3.552, 17.949], [5.56, 9.932, 18.214], [-0.058, 4.208, 21.894], [2.11, 7.677, 15.414], [9.913, 10.54, 19.084], [6.975, 8.441, 17.629], [6.856, 5.367, 16.008], [6.242, 0.832, 15.03], [5.131, 6.066, 17.952], [0.354, 1.715, 14.082], [3.071, 3.188, 14.675], [7.14, 2.098, 12.883], [2.45, 10.408, 16.321], [9.897, 1.692, 15.942], [7.102, 4.066, 14.033], [3.78, 7.435, 13.283], [7.087, 7.43, 15.3], [8.878, 2.708, 20.018], [6.745, 6.876, 19.363]]}, "run_times": ["melt and quench of 2 cells with the learned potential PET-MAD, 64 runs (160 atoms): 2,143 to 5,660 s each on 4 vCPUs (AMD EPYC, Intel Xeon).", "r²SCAN relaxation, 124 runs (160 atoms): 97 to 1,588 s each on 16 vCPUs (AMD EPYC, Intel Xeon).", "HSE06 single point, 4 runs (160 atoms): 531 to 1,010 s each on 16 vCPUs (AMD EPYC, Intel Xeon)."]}